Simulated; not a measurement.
{"material": "amorphous Si₀.₈P₀.₂O₂.₁ on GaAs", "family": "amorphous insulators on silicon, germanium and other cubic channels", "design": {"channel": "GaAs", "host": "Si", "guest": "P", "share": 0.2, "nitrogen": 0}, "what": "one periodic stack of amorphous Si₀.₈P₀.₂O₂.₁ and GaAs(001), with two interfaces", "formula": "Ga48As40O117P10Si40", "method": "A stack is periodic, with two abrupt interfaces on GaAs(001), and has no native oxide, interlayer, hydrogen or fixed charge. Both of the channel's faces end in Ga. The insulator has just enough extra anions to take the electrons of the faces' cut bonds. The insulator was melted and quenched between the faces by the learned potential PET-MAD, with every mass set to 25 u, under restraints that keep the channel whole, its back bonds free of anions, the anions apart and the film unpolarised. Then r²SCAN relaxed it for up to about eight steps at one k-point, with the channel's inner planes held, and lined up the two sides by the potentials at their atoms. The insulator's edges are medians over 6 cells of the glass alone, which PET-MAD quenched and r²SCAN relaxed. They are from PBE0 with 1/ε∞ of exact exchange, in one snapshot of PET-MAD's zero-point and 300 K vibrations. The channel's edges are HSE06's at r²SCAN's lattice, with the valence edge raised as spin–orbit coupling raises r²SCAN's. The code is our DFT code, but for the channel's lattice and spin–orbit shift and the glass's ε∞, which are VASP's.", "check_against_measurements": {"summary": "This method failed its check, against internal photoemission from one group on 12 channels and photoemission from seven groups on silicon. Between channels, a change in the insulator's conduction edge over the channel's valence edge was 0.68 eV off (root mean square), where 0.5 was allowed and predicting no change gives 0.70. A change of insulator was 0.69 eV off for electrons, against 0.64, and 0.87 for holes, against 0.92. Without silica, both were about twice as far off as predicting no change. Against internal photoemission, the conduction edges of insulators other than silica lay 0.5 eV too low on silicon, on average, and 0.5 eV too high on germanium. Barriers for holes were 0.7 eV too high on average, and Al₂O₃'s and HfO₂'s on silicon 0.9 to 2.3 eV too high. Nine of the alloy channels weren't compared, SiGe among them. The channel's gap, which the barrier for electrons subtracts, is unchecked, as are the density, the permittivity and the bonds.", "properties": {}}, "caveats": ["The potential feels no long-range field, and it sets where the ions near the interface end up, and so the interface's dipole. Melting eight pairs again in r²SCAN moved their mean barriers by up to 0.7 eV, and the standard errors leave that out.", "A stack has a gap if r²SCAN gives it over 0.3 eV at its one k-point. The others are averaged in, and the mean is unsound if they are the majority.", "By our own rule, a cell is partly crystallised if its cations' strongest Bragg peak is over half a perfect crystal's. Glassy ones have 0.15 to 0.4 of it, and some lie between.", "The hybrid's gaps of these glasses can miss those of real films by about 2 eV either way. Silica's is 9.9 eV against a measured 8.9 (Afanas'ev and Stesmans, 2000)."], "this_stack": {"electron_barrier_ev": 4.358, "hole_barrier_ev": 3.639, "r2scan_gap_at_one_k_point_ev": 0.157}, "mean_of_all_stacks": {"electron_barrier_ev": 3.661, "hole_barrier_ev": 4.335, "percent_with_a_gap": 50.0}, "partly_crystallised": false, "strongest_bragg_peak_of_the_cations": 0.179, "mean_atom_of_the_channel_faces": {"bonds_to_insulator_anions": 2.062, "bonds_to_insulator_cations": 0.125, "bonds_along_the_face": 0.0, "share_with_under_four_bonds": 0.188}, "largest_force_left_ev_angstrom": 0.586, "quench_ps": 13.8, "structure_from_learned_potential": {"lattice_angstrom": [[11.336, 0.0, 0.0], [0.0, 11.336, 0.0], [0.0, 0.0, 34.406]], "sites_fractional": [["Ga", 0.9786, 0.9991, 0.4168], ["Ga", 0.2959, 0.2957, 0.414], ["Ga", 0.9914, 0.4916, 0.3995], ["Ga", 0.2092, 0.7269, 0.4137], ["Ga", 0.504, 0.9818, 0.428], ["Ga", 0.8004, 0.2857, 0.4033], ["Ga", 0.503, 0.4959, 0.4026], ["Ga", 0.7865, 0.7878, 0.4049], ["As", 0.1439, 0.3779, 0.368], ["As", 0.3838, 0.1217, 0.3793], ["As", 0.1218, 0.8836, 0.3746], ["As", 0.3665, 0.6311, 0.3719], ["As", 0.6311, 0.3678, 0.3665], ["As", 0.8892, 0.1275, 0.3671], ["As", 0.6222, 0.8862, 0.3745], ["As", 0.8686, 0.6301, 0.3651], ["Ga", 0.0119, 0.2534, 0.3285], ["Ga", 0.2532, 0.004, 0.3332], ["Ga", 0.0047, 0.756, 0.3297], ["Ga", 0.2545, 0.5065, 0.3274], ["Ga", 0.5, 0.2407, 0.3307], ["Ga", 0.7517, 0.0066, 0.3301], ["Ga", 0.4997, 0.7546, 0.3317], ["Ga", 0.7454, 0.5005, 0.3271], ["As", 0.125, 0.125, 0.2883], ["As", 0.375, 0.375, 0.2883], ["As", 0.125, 0.625, 0.2883], ["As", 0.375, 0.875, 0.2883], ["As", 0.625, 0.125, 0.2883], ["As", 0.875, 0.375, 0.2883], ["As", 0.625, 0.625, 0.2883], ["As", 0.875, 0.875, 0.2883], ["Ga", 0.0, 0.0, 0.2471], ["Ga", 0.25, 0.25, 0.2471], ["Ga", 0.0, 0.5, 0.2471], ["Ga", 0.25, 0.75, 0.2471], ["Ga", 0.5, 0.0, 0.2471], ["Ga", 0.75, 0.25, 0.2471], ["Ga", 0.5, 0.5, 0.2471], ["Ga", 0.75, 0.75, 0.2471], ["As", 0.125, 0.375, 0.2059], ["As", 0.375, 0.125, 0.2059], ["As", 0.125, 0.875, 0.2059], ["As", 0.375, 0.625, 0.2059], ["As", 0.625, 0.375, 0.2059], ["As", 0.875, 0.125, 0.2059], ["As", 0.625, 0.875, 0.2059], ["As", 0.875, 0.625, 0.2059], ["Ga", 0.0, 0.25, 0.1647], ["Ga", 0.25, 0.0, 0.1647], ["Ga", 0.0, 0.75, 0.1647], ["Ga", 0.25, 0.5, 0.1647], ["Ga", 0.5, 0.25, 0.1647], ["Ga", 0.75, 0.0, 0.1647], ["Ga", 0.5, 0.75, 0.1647], ["Ga", 0.75, 0.5, 0.1647], ["As", 0.125, 0.125, 0.1236], ["As", 0.375, 0.375, 0.1236], ["As", 0.125, 0.625, 0.1236], ["As", 0.375, 0.875, 0.1236], ["As", 0.625, 0.125, 0.1236], ["As", 0.875, 0.375, 0.1236], ["As", 0.625, 0.625, 0.1236], ["As", 0.875, 0.875, 0.1236], ["Ga", 0.0007, 0.0078, 0.0769], ["Ga", 0.2611, 0.2355, 0.0828], ["Ga", 0.0074, 0.4969, 0.0824], ["Ga", 0.2388, 0.7585, 0.0814], ["Ga", 0.5014, 0.999, 0.0806], ["Ga", 0.7602, 0.2415, 0.0843], ["Ga", 0.4933, 0.5039, 0.0855], ["Ga", 0.7471, 0.7561, 0.0828], ["As", 0.1487, 0.3731, 0.0439], ["As", 0.3713, 0.1122, 0.0363], ["As", 0.1434, 0.8911, 0.0346], ["As", 0.36, 0.6179, 0.0447], ["As", 0.624, 0.3717, 0.0502], ["As", 0.8616, 0.1291, 0.0353], ["As", 0.6318, 0.8796, 0.0408], ["As", 0.8852, 0.6316, 0.0412], ["Ga", 0.9788, 0.2913, 0.0134], ["Ga", 0.2893, 0.9733, 0.9688], ["Ga", 0.9744, 0.8, 0.0033], ["Ga", 0.2691, 0.4858, 0.9964], ["Ga", 0.4962, 0.2602, 0.0071], ["Ga", 0.7716, 0.9089, 0.9689], ["Ga", 0.5058, 0.7343, 0.0136], ["Ga", 0.7219, 0.5249, 0.0165], ["O", 0.9683, 0.6755, 0.4942], ["O", 0.202, 0.8598, 0.9446], ["O", 0.0207, 0.8984, 0.5647], ["O", 0.5875, 0.3743, 0.638], ["O", 0.3819, 0.0552, 0.5417], ["O", 0.0301, 0.3383, 0.7267], ["P", 0.443, 0.1759, 0.7905], ["Si", 0.9309, 0.2755, 0.7539], ["Si", 0.1899, 0.7752, 0.9079], ["P", 0.1961, 0.0215, 0.6218], ["O", 0.1097, 0.499, 0.4837], ["O", 0.8706, 0.5781, 0.693], ["O", 0.4798, 0.5676, 0.9215], ["Si", 0.56, 0.8251, 0.5001], ["Si", 0.4287, 0.6666, 0.8915], ["O", 0.7378, 0.8303, 0.6692], ["P", 0.0405, 0.1376, 0.8554], ["O", 0.8765, 0.6929, 0.6264], ["O", 0.2198, 0.9342, 0.69], ["Si", 0.473, 0.618, 0.803], ["Si", 0.3547, 0.5785, 0.6195], ["O", 0.7776, 0.5528, 0.4766], ["Si", 0.8326, 0.0954, 0.7479], ["O", 0.3929, 0.0683, 0.7041], ["Si", 0.9681, 0.6588, 0.7161], ["O", 0.3186, 0.1536, 0.7845], ["O", 0.9403, 0.8561, 0.8768], ["Si", 0.9584, 0.684, 0.802], ["O", 0.4775, 0.2274, 0.8318], ["O", 0.2891, 0.6773, 0.899], ["O", 0.5233, 0.0623, 0.7856], ["O", 0.5746, 0.1371, 0.5715], ["O", 0.7537, 0.0522, 0.7842], ["P", 0.1676, 0.3521, 0.7211], ["O", 0.092, 0.639, 0.694], ["Si", 0.911, 0.5356, 0.8705], ["Si", 0.0627, 0.4297, 0.9409], ["O", 0.6351, 0.068, 0.8516], ["O", 0.344, 0.4293, 0.5067], ["O", 0.0393, 0.0192, 0.8332], ["O", 0.4557, 0.4904, 0.7831], ["O", 0.6394, 0.8673, 0.9458], ["Si", 0.8642, 0.5914, 0.5122], ["O", 0.3424, 0.6616, 0.7156], ["Si", 0.6531, 0.6785, 0.5655], ["O", 0.6572, 0.748, 0.4746], ["Si", 0.4906, 0.4014, 0.6713], ["O", 0.9867, 0.151, 0.9464], ["O", 0.1976, 0.7238, 0.4676], ["O", 0.0376, 0.0872, 0.4563], ["O", 0.8618, 0.9123, 0.0118], ["O", 0.2092, 0.2534, 0.4542], ["Si", 0.7913, 0.8072, 0.6264], ["Si", 0.6537, 0.2764, 0.9368], ["O", 0.9617, 0.3924, 0.9724], ["O", 0.5552, 0.1006, 0.462], ["O", 0.1612, 0.519, 0.9587], ["O", 0.9923, 0.4629, 0.9008], ["O", 0.432, 0.7799, 0.9699], ["O", 0.404, 0.7132, 0.6117], ["Si", 0.2939, 0.4062, 0.5495], ["Si", 0.6397, 0.0109, 0.8084], ["O", 0.9281, 0.1068, 0.5791], ["O", 0.3563, 0.489, 0.5819], ["O", 0.0117, 0.5072, 0.6369], ["O", 0.4085, 0.4047, 0.4381], ["O", 0.8599, 0.9273, 0.6152], ["O", 0.8913, 0.3628, 0.7883], ["O", 0.6214, 0.5951, 0.42], ["O", 0.4272, 0.417, 0.979], ["O", 0.878, 0.8838, 0.4319], ["Si", 0.0532, 0.416, 0.5174], ["Si", 0.1104, 0.1863, 0.4781], ["O", 0.3781, 0.7156, 0.7876], ["O", 0.5454, 0.5297, 0.4877], ["Si", 0.3207, 0.1776, 0.684], ["O", 0.4291, 0.988, 0.9425], ["O", 0.0675, 0.0063, 0.6304], ["O", 0.7116, 0.2692, 0.8317], ["O", 0.0516, 0.2462, 0.8337], ["O", 0.8208, 0.721, 0.805], ["O", 0.7783, 0.654, 0.5434], ["O", 0.8064, 0.029, 0.9324], ["O", 0.8073, 0.2309, 0.7317], ["O", 0.0677, 0.7012, 0.9136], ["O", 0.38, 0.8756, 0.7393], ["Si", 0.5142, 0.0142, 0.5594], ["P", 0.6461, 0.1984, 0.4682], ["O", 0.4072, 0.2838, 0.6732], ["Si", 0.1274, 0.5425, 0.6617], ["O", 0.5862, 0.9452, 0.5261], ["Si", 0.8839, 0.5628, 0.6458], ["O", 0.6407, 0.8713, 0.8131], ["O", 0.8941, 0.7955, 0.9518], ["O", 0.6038, 0.6591, 0.7906], ["O", 0.7888, 0.4755, 0.6278], ["P", 0.873, 0.1369, 0.922], ["O", 0.4857, 0.7961, 0.8966], ["O", 0.0678, 0.6211, 0.423], ["O", 0.7956, 0.2479, 0.9279], ["O", 0.9118, 0.1353, 0.8785], ["O", 0.195, 0.0821, 0.5799], ["O", 0.2106, 0.1135, 0.963], ["O", 0.5963, 0.5949, 0.9883], ["O", 0.5142, 0.3243, 0.5272], ["O", 0.9294, 0.476, 0.5306], ["Si", 0.7997, 0.8583, 0.7104], ["Si", 0.6484, 0.6039, 0.4656], ["O", 0.8037, 0.4669, 0.8488], ["O", 0.1773, 0.4211, 0.6813], ["O", 0.5026, 0.2676, 0.762], ["O", 0.5476, 0.4299, 0.7132], ["O", 0.992, 0.5929, 0.8364], ["O", 0.4691, 0.8706, 0.4664], ["O", 0.9831, 0.6217, 0.7609], ["O", 0.6973, 0.3393, 0.5733], ["O", 0.851, 0.644, 0.8948], ["Si", 0.5002, 0.8649, 0.9386], ["O", 0.1422, 0.313, 0.9298], ["Si", 0.0493, 0.8805, 0.8466], ["O", 0.4847, 0.9311, 0.596], ["O", 0.1521, 0.4196, 0.5518], ["O", 0.1723, 0.8545, 0.8681], ["Si", 0.476, 0.4018, 0.4865], ["O", 0.9013, 0.3875, 0.4246], ["O", 0.2654, 0.9067, 0.6142], ["O", 0.6736, 0.4265, 0.7798], ["O", 0.0337, 0.2825, 0.5023], ["O", 0.9634, 0.137, 0.7642], ["O", 0.644, 0.4167, 0.947], ["O", 0.6001, 0.2014, 0.9713], ["O", 0.7506, 0.1815, 0.4418], ["Si", 0.7699, 0.3844, 0.8118], ["Si", 0.399, 0.8513, 0.6226], ["Si", 0.6201, 0.2519, 0.5473], ["O", 0.5488, 0.7292, 0.5367], ["Si", 0.0865, 0.6345, 0.4709], ["O", 0.7122, 0.8101, 0.7437], ["O", 0.0361, 0.8033, 0.8075], ["O", 0.9271, 0.7949, 0.7137], ["Si", 0.6037, 0.207, 0.8539], ["P", 0.9598, 0.9854, 0.5891], ["O", 0.2679, 0.1178, 0.6432], ["O", 0.2197, 0.5967, 0.6317], ["Si", 0.6702, 0.4379, 0.6062], ["Si", 0.5454, 0.4058, 0.7597], ["O", 0.3084, 0.2585, 0.559], ["O", 0.4272, 0.8802, 0.668], ["Si", 0.9348, 0.7506, 0.9093], ["O", 0.5888, 0.3197, 0.4611], ["O", 0.5848, 0.2547, 0.8969], ["O", 0.6117, 0.5556, 0.5862], ["O", 0.6945, 0.195, 0.5106], ["Si", 0.6962, 0.7647, 0.7879], ["O", 0.2336, 0.4034, 0.753], ["O", 0.1968, 0.1196, 0.5118], ["O", 0.2077, 0.2239, 0.7079], ["O", 0.6819, 0.7794, 0.5974], ["P", 0.3454, 0.9368, 0.7008], ["Si", 0.5308, 0.5004, 0.9581], ["O", 0.8238, 0.9982, 0.7144], ["P", 0.2729, 0.1333, 0.5474], ["O", 0.4232, 0.5162, 0.6547], ["Si", 0.128, 0.1737, 0.9327], ["P", 0.3079, 0.7409, 0.7482], ["O", 0.4579, 0.6124, 0.8493], ["O", 0.131, 0.1152, 0.8892]]}, "structure_after_r2scan": {"lattice_angstrom": [[11.336, 0.0, 0.0], [0.0, 11.336, 0.0], [0.0, 0.0, 34.406]], "sites_fractional": [["Ga", 0.9758, 0.9917, 0.4164], ["Ga", 0.2938, 0.2903, 0.4142], ["Ga", 0.9891, 0.488, 0.4002], ["Ga", 0.2066, 0.7233, 0.4146], ["Ga", 0.5004, 0.9698, 0.4276], ["Ga", 0.7979, 0.2807, 0.4036], ["Ga", 0.498, 0.4907, 0.4027], ["Ga", 0.7837, 0.7804, 0.4038], ["As", 0.1424, 0.3744, 0.3689], ["As", 0.3821, 0.1165, 0.3794], ["As", 0.1211, 0.8796, 0.3747], ["As", 0.3631, 0.6285, 0.3726], ["As", 0.6289, 0.3637, 0.3672], ["As", 0.8878, 0.1236, 0.3672], ["As", 0.6206, 0.8805, 0.3739], ["As", 0.8678, 0.6252, 0.3646], ["Ga", 0.0101, 0.2517, 0.3288], ["Ga", 0.252, 0.0024, 0.3333], ["Ga", 0.0039, 0.7539, 0.3298], ["Ga", 0.252, 0.5041, 0.3279], ["Ga", 0.4975, 0.2373, 0.3311], ["Ga", 0.7495, 0.0046, 0.3303], ["Ga", 0.4972, 0.7508, 0.3317], ["Ga", 0.7421, 0.4967, 0.3273], ["As", 0.125, 0.125, 0.2883], ["As", 0.375, 0.375, 0.2883], ["As", 0.125, 0.625, 0.2883], ["As", 0.375, 0.875, 0.2883], ["As", 0.625, 0.125, 0.2883], ["As", 0.875, 0.375, 0.2883], ["As", 0.625, 0.625, 0.2883], ["As", 0.875, 0.875, 0.2883], ["Ga", 0.0, 0.0, 0.2471], ["Ga", 0.25, 0.25, 0.2471], ["Ga", 0.0, 0.5, 0.2471], ["Ga", 0.25, 0.75, 0.2471], ["Ga", 0.5, 0.0, 0.2471], ["Ga", 0.75, 0.25, 0.2471], ["Ga", 0.5, 0.5, 0.2471], ["Ga", 0.75, 0.75, 0.2471], ["As", 0.125, 0.375, 0.2059], ["As", 0.375, 0.125, 0.2059], ["As", 0.125, 0.875, 0.2059], ["As", 0.375, 0.625, 0.2059], ["As", 0.625, 0.375, 0.2059], ["As", 0.875, 0.125, 0.2059], ["As", 0.625, 0.875, 0.2059], ["As", 0.875, 0.625, 0.2059], ["Ga", 0.0, 0.25, 0.1647], ["Ga", 0.25, 0.0, 0.1647], ["Ga", 0.0, 0.75, 0.1647], ["Ga", 0.25, 0.5, 0.1647], ["Ga", 0.5, 0.25, 0.1647], ["Ga", 0.75, 0.0, 0.1647], ["Ga", 0.5, 0.75, 0.1647], ["Ga", 0.75, 0.5, 0.1647], ["As", 0.125, 0.125, 0.1236], ["As", 0.375, 0.375, 0.1236], ["As", 0.125, 0.625, 0.1236], ["As", 0.375, 0.875, 0.1236], ["As", 0.625, 0.125, 0.1236], ["As", 0.875, 0.375, 0.1236], ["As", 0.625, 0.625, 0.1236], ["As", 0.875, 0.875, 0.1236], ["Ga", 0.9953, 0.0102, 0.0789], ["Ga", 0.2628, 0.2348, 0.0834], ["Ga", 0.0093, 0.4927, 0.0834], ["Ga", 0.2277, 0.7656, 0.0801], ["Ga", 0.4958, 0.0124, 0.0807], ["Ga", 0.756, 0.2456, 0.0837], ["Ga", 0.4872, 0.5103, 0.0841], ["Ga", 0.755, 0.7417, 0.0854], ["As", 0.1471, 0.3702, 0.0441], ["As", 0.3596, 0.1064, 0.0353], ["As", 0.1197, 0.8965, 0.033], ["As", 0.3545, 0.6287, 0.0414], ["As", 0.6144, 0.3723, 0.0487], ["As", 0.8586, 0.1286, 0.0359], ["As", 0.6391, 0.8603, 0.0404], ["As", 0.8747, 0.6156, 0.0397], ["Ga", 0.9808, 0.2847, 0.013], ["Ga", 0.3084, 0.9646, 0.9432], ["Ga", 0.9446, 0.7946, 0.0101], ["Ga", 0.2624, 0.4835, 0.9965], ["Ga", 0.4849, 0.2566, 0.0081], ["Ga", 0.7636, 0.9, 0.9585], ["Ga", 0.4968, 0.7354, 0.0044], ["Ga", 0.7051, 0.522, 0.0124], ["O", 0.9633, 0.6683, 0.4947], ["O", 0.2064, 0.8548, 0.9292], ["O", 0.0242, 0.8655, 0.5662], ["O", 0.5751, 0.3528, 0.6363], ["O", 0.3737, 0.0408, 0.5423], ["O", 0.0082, 0.3175, 0.7227], ["P", 0.4332, 0.16, 0.7914], ["Si", 0.9102, 0.2608, 0.7515], ["Si", 0.1747, 0.7598, 0.8966], ["P", 0.1873, 0.0049, 0.6229], ["O", 0.1077, 0.4951, 0.4835], ["O", 0.8566, 0.5638, 0.6926], ["O", 0.4498, 0.5508, 0.9189], ["Si", 0.5515, 0.8097, 0.4997], ["Si", 0.4127, 0.6399, 0.8834], ["O", 0.7281, 0.8147, 0.6665], ["P", 0.0248, 0.1301, 0.8536], ["O", 0.8658, 0.6732, 0.6252], ["O", 0.2048, 0.9183, 0.6867], ["Si", 0.436, 0.5922, 0.7959], ["Si", 0.346, 0.5621, 0.6208], ["O", 0.7771, 0.5445, 0.4745], ["Si", 0.8111, 0.0808, 0.7451], ["O", 0.3743, 0.0484, 0.7072], ["Si", 0.9534, 0.6446, 0.7157], ["O", 0.3067, 0.1533, 0.7867], ["O", 0.9138, 0.8407, 0.8798], ["Si", 0.9148, 0.6676, 0.8004], ["O", 0.474, 0.2083, 0.833], ["O", 0.2728, 0.6625, 0.8866], ["O", 0.4992, 0.0377, 0.7876], ["O", 0.5685, 0.1205, 0.5709], ["O", 0.7294, 0.0336, 0.78], ["P", 0.1474, 0.3358, 0.7216], ["O", 0.0784, 0.6219, 0.6951], ["Si", 0.8989, 0.5226, 0.8719], ["Si", 0.0628, 0.4192, 0.939], ["O", 0.6312, 0.0442, 0.8495], ["O", 0.3424, 0.4167, 0.5071], ["O", 0.9986, 0.0094, 0.8351], ["O", 0.4344, 0.4598, 0.7788], ["O", 0.6419, 0.8434, 0.9336], ["Si", 0.8598, 0.5809, 0.5113], ["O", 0.3193, 0.6285, 0.7154], ["Si", 0.642, 0.6585, 0.5639], ["O", 0.6539, 0.7374, 0.4753], ["Si", 0.4817, 0.3797, 0.6706], ["O", 0.9891, 0.1389, 0.947], ["O", 0.1934, 0.7212, 0.4685], ["O", 0.0365, 0.0786, 0.4557], ["O", 0.7768, 0.8823, 0.0117], ["O", 0.216, 0.2362, 0.455], ["Si", 0.781, 0.7877, 0.6238], ["Si", 0.6459, 0.2647, 0.9376], ["O", 0.9638, 0.3836, 0.9713], ["O", 0.5554, 0.0833, 0.4622], ["O", 0.1613, 0.5088, 0.9561], ["O", 0.9916, 0.4504, 0.8989], ["O", 0.4292, 0.8158, 0.9639], ["O", 0.3956, 0.697, 0.6132], ["Si", 0.2895, 0.3929, 0.5496], ["Si", 0.6222, 0.9872, 0.8062], ["O", 0.929, 0.0762, 0.5729], ["O", 0.3486, 0.4744, 0.5828], ["O", 0.0017, 0.4898, 0.6381], ["O", 0.4047, 0.3996, 0.4383], ["O", 0.8507, 0.905, 0.6108], ["O", 0.877, 0.3497, 0.7865], ["O", 0.6169, 0.59, 0.4195], ["O", 0.4159, 0.4085, 0.9789], ["O", 0.8751, 0.876, 0.4308], ["Si", 0.0506, 0.4082, 0.5161], ["Si", 0.1099, 0.1765, 0.4777], ["O", 0.3209, 0.6711, 0.7878], ["O", 0.5469, 0.5158, 0.4872], ["Si", 0.3077, 0.1589, 0.6863], ["O", 0.445, 0.9826, 0.917], ["O", 0.0571, 0.9878, 0.6293], ["O", 0.7072, 0.2495, 0.8307], ["O", 0.0466, 0.2313, 0.8295], ["O", 0.7719, 0.6691, 0.8014], ["O", 0.7688, 0.6369, 0.5425], ["O", 0.8029, 0.0295, 0.9303], ["O", 0.7847, 0.2176, 0.7303], ["O", 0.059, 0.6912, 0.9134], ["O", 0.3507, 0.848, 0.7394], ["Si", 0.5054, 0.9979, 0.5597], ["P", 0.6425, 0.1845, 0.4676], ["O", 0.3966, 0.2636, 0.675], ["Si", 0.1176, 0.527, 0.6628], ["O", 0.5759, 0.9281, 0.5264], ["Si", 0.8728, 0.5448, 0.6456], ["O", 0.6242, 0.8475, 0.8106], ["O", 0.8922, 0.7953, 0.9545], ["O", 0.5524, 0.6536, 0.7777], ["O", 0.7768, 0.4564, 0.6288], ["P", 0.8714, 0.1398, 0.9238], ["O", 0.4795, 0.7638, 0.8892], ["O", 0.0651, 0.6188, 0.4234], ["O", 0.7932, 0.2458, 0.9345], ["O", 0.9051, 0.1538, 0.8803], ["O", 0.1894, 0.0697, 0.5812], ["O", 0.2255, 0.0968, 0.9542], ["O", 0.5797, 0.5916, 0.9822], ["O", 0.5117, 0.3116, 0.5273], ["O", 0.9259, 0.466, 0.5295], ["Si", 0.7874, 0.8436, 0.7078], ["Si", 0.6465, 0.5942, 0.4648], ["O", 0.7956, 0.4469, 0.8506], ["O", 0.1666, 0.4056, 0.6826], ["O", 0.5042, 0.2424, 0.7629], ["O", 0.5451, 0.4045, 0.7121], ["O", 0.965, 0.5946, 0.8374], ["O", 0.4632, 0.8557, 0.4653], ["O", 0.9601, 0.6086, 0.7609], ["O", 0.6947, 0.3191, 0.5736], ["O", 0.8423, 0.6237, 0.9014], ["Si", 0.5051, 0.8546, 0.9244], ["O", 0.1405, 0.3002, 0.9282], ["Si", 0.0046, 0.8674, 0.8436], ["O", 0.4773, 0.9158, 0.5968], ["O", 0.1476, 0.4074, 0.551], ["O", 0.1347, 0.8282, 0.8569], ["Si", 0.4738, 0.3898, 0.4863], ["O", 0.8998, 0.3818, 0.4249], ["O", 0.2587, 0.8926, 0.6138], ["O", 0.6578, 0.4156, 0.7823], ["O", 0.0321, 0.2765, 0.4996], ["O", 0.9404, 0.1222, 0.7626], ["O", 0.6264, 0.4064, 0.9435], ["O", 0.5893, 0.194, 0.9726], ["O", 0.7471, 0.1727, 0.441], ["Si", 0.7589, 0.3698, 0.812], ["Si", 0.3907, 0.836, 0.6235], ["Si", 0.6153, 0.2352, 0.5468], ["O", 0.5375, 0.711, 0.5356], ["Si", 0.0828, 0.6311, 0.4713], ["O", 0.6992, 0.7954, 0.7409], ["O", 0.9604, 0.8035, 0.8048], ["O", 0.9148, 0.7812, 0.7124], ["Si", 0.6019, 0.1834, 0.8529], ["P", 0.9585, 0.9578, 0.5868], ["O", 0.2545, 0.1035, 0.645], ["O", 0.2108, 0.58, 0.633], ["Si", 0.6611, 0.418, 0.6056], ["Si", 0.5367, 0.3835, 0.7585], ["O", 0.3034, 0.2455, 0.5598], ["O", 0.4151, 0.8646, 0.6691], ["Si", 0.9248, 0.736, 0.9121], ["O", 0.5794, 0.3027, 0.4605], ["O", 0.5921, 0.2261, 0.8969], ["O", 0.6036, 0.5348, 0.5848], ["O", 0.6908, 0.1812, 0.51], ["Si", 0.6619, 0.7398, 0.7821], ["O", 0.196, 0.389, 0.7563], ["O", 0.1881, 0.1095, 0.5132], ["O", 0.1952, 0.2095, 0.7099], ["O", 0.6691, 0.7584, 0.5963], ["P", 0.3272, 0.9147, 0.702], ["Si", 0.5131, 0.4891, 0.9546], ["O", 0.8082, 0.9842, 0.7114], ["P", 0.2657, 0.1203, 0.5484], ["O", 0.4146, 0.4958, 0.6553], ["Si", 0.1282, 0.1612, 0.9293], ["P", 0.2583, 0.703, 0.745], ["O", 0.4503, 0.5811, 0.8431], ["O", 0.119, 0.1019, 0.886]]}, "definitions": "The barrier for holes is the channel's valence edge less the insulator's, and that for electrons is the insulator's conduction edge less the channel's. By our own rule, the glass's valence edge passes over one filled level for every 20 anions, which in oxides usually puts it 0.2 to 0.7 eV under the highest, and with nitrogen can put it further. Its conduction edge passes over up to as many empty levels that are spread over fewer than ten atoms.", "run_times": ["r²SCAN and HSE06 on the channel's crystal in our DFT code (8 atoms): 46 s on 16 vCPUs (Intel Xeon).", "melt, quench and vibrations of the glass with PET-MAD, 6 runs (124 atoms): 1,257 to 6,115 s each on 4 vCPUs (AMD EPYC, Intel Xeon).", "r²SCAN relaxation of the glass in our DFT code, 6 runs (124 atoms): 129 to 330 s each on 16 vCPUs (AMD EPYC, Intel Xeon).", "levels of the glass in our DFT code, once with HSE06 and twice with dielectric-dependent PBE0, 6 runs (124 atoms): 301 to 378 s each on 16 vCPUs (AMD EPYC).", "melt and quench of the insulator on the channel with PET-MAD, 10 runs (255 atoms): 1,343 to 5,840 s each on 16 vCPUs (AMD EPYC).", "r²SCAN relaxation of the stack in our DFT code, 10 runs (255 atoms): 295 to 1,275 s each on 16 vCPUs (AMD EPYC, Intel Xeon)."]}